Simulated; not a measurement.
{"formula": "Fe3IrPd12", "space_group": "P4/mmm", "property": "magnetic ground state among collinear orders", "method": {"name": "r²SCAN", "program": "dft", "known_error": "On metals of V to Ni other than oxides and halides in our tests, it told rightly whether a magnet has a net moment or is an antiferromagnet in 82 of 96, made strong magnets' net moments 14% too large on average, and gave moments to 13 of 22 that have no magnetic order. Its competing phases and elements may have used any of our builds. Put on one zero, their energies agreed within 0.13 meV per atom in nine of ten, but about one magnetic run in fifty ended in another state."}, "notes": ["The moments are spins alone, and a site's is that within a sphere whose radius is about 0.4 of its atom's shortest bond.", "A label such as Fe1 counts that element's sites, in the structure's order.", "The values with spin–orbit coupling rest on a further run, with no atom moved and the spins started along c. All the others leave it out.", "Moments that are too large can reverse the polarisation's sign, as they do in iron.", "r²SCAN puts the magnetic metals Cr, Fe and Co too low in energy beside many of their compounds, so one that has been made can seem unstable, most of all where that element is among its competing phases.", "In our tests r²SCAN made most magnetic metals' net moments too large, a few by over half. A weak moment can be several times too large, and even a large one may not be real.", "The magnetic orders were compared without spin–orbit coupling, which is strong on Ir, and can change which is lowest."], "caution": "Some of these results are doubtful; see the notes after them.", "structure": {"cell": {"a": 3.865, "c": 15.543}, "sites": [["Fe", "1a", 0, 0, 0], ["Fe", "2g", 0, 0, 0.2476], ["Pd", "1c", 0.5, 0.5, 0], ["Pd", "1d", 0.5, 0.5, 0.5], ["Pd", "2h", 0.5, 0.5, 0.2485], ["Pd", "4i", 0, 0.5, 0.1242], ["Pd", "4i", 0, 0.5, 0.3721], ["Ir", "1b", 0, 0, 0.5]], "relaxed_in": "r²SCAN", "starting_structure": "a guess, made by putting other elements into a known structure and scaling its cell"}, "values": {"magnetic_order": "ferromagnetic", "kind_of_order_is_decided_in_this_method": true, "net_moment_μB_per_formula_unit": 15.76, "magnetisation_T": 0.79, "site_moments_μB": {"Fe1": 3.58, "Fe2": 3.58, "Pd1": 0.35, "Pd2": 0.33, "Pd3": 0.37, "Pd4": 0.36, "Pd5": 0.4, "Ir": 1.04}, "spin_polarisation_at_fermi_level_percent": -52, "with_spin_orbit": {"sizes_of_spin_moments_μB": {"Fe": 3.58, "Ir": 0.79, "Pd": 0.35}, "net_spin_moment_μB_per_formula_unit": 15.17}, "without_it_on_the_same_k_points": {"sizes_of_spin_moments_μB": {"Fe": 3.58, "Ir": 1.06, "Pd": 0.37}, "net_spin_moment_μB_per_formula_unit": 15.75}, "list_of_orders": [{"order": "parallel spins", "energy_meV_per_magnetic_atom": 0}, {"order": "parallel spins on Fe1 and Fe2 with Ir opposed", "energy_meV_per_magnetic_atom": 3.0}, {"order": "spins opposed in none of the Fe1–Fe2 pairs at 3.85 Å, none of the Fe1–Fe1 pairs at 3.86 Å and all of the Fe2–Fe2 pairs at 7.85 Å", "energy_meV_per_magnetic_atom": 7.6}, {"order": "spins opposed in all of the Fe1–Fe2 pairs at 3.85 Å, none of the Fe1–Fe1 pairs at 3.86 Å and none of the Fe2–Fe2 pairs at 7.85 Å", "energy_meV_per_magnetic_atom": 54}]}, "ground_state": {"method": "r²SCAN", "program": "dft", "energy_above_hull_meV_per_atom": 70}, "notes_on_the_results": {"notes": ["By their coarse meshes of k-points, the list's energies can be several meV off.", "The polarisation is averaged over about 0.1 eV, and is negative since it favours the minority spin.", "This is the lowest state found from 16 collinear starts. The list's distances and energies, per Fe, are from rougher runs with fewer k-points, on the structure relaxed from parallel spins. With the two compared states relaxed and with the full k-points, the best other state lies 4.5 meV per Fe higher. The list leaves out further states, from +59 up."]}}